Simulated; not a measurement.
{"formula": "LuMnPO", "space_group": "Pmc2_1", "property": "refractive index and optical absorption", "method": {"name": "r²SCAN by independent particles, moved to HSE06's gap, without excitons, local fields, phonons or spin–orbit coupling", "program": "dft", "known_error": "We have no test on magnets, and in our tests on 54 other crystals with direct gaps over 1.2 eV, it missed the refractive index measured below the gap by 3% on average."}, "notes": ["r²SCAN puts lutetium's filled 4f level too high, so it may form the valence top here or mix into it, where a real crystal's doesn't.", "HSE06 can hold up moments and open a false gap in a compound that is really a metal, as many with one d electron or a mixed valence are.", "The onsets share the error of HSE06's gap. In our tests on 44 magnetic insulators of 3d metals, HSE06 missed the measured gap, mostly an edge of absorption, by 0.7 eV on average, and was usually too wide.", "The remaining notes are on the crystal's structure and ground state.", "r²SCAN can choose the wrong magnetic order, or give one to a crystal that really has none."], "caution": "Some of these results are doubtful; see the notes after them.", "structure": {"cell": {"a": 3.759, "b": 5.84, "c": 6.36}, "sites": [["Lu", "2a", 0, 0.0462, 0], ["Mn", "2b", 0.5, 0.3847, 0.3536], ["P", "2b", 0.5, 0.2201, 0.7265], ["O", "2a", 0, 0.2531, 0.2811]], "relaxed_in": "r²SCAN", "starting_structure": "a calculated one from the Open Quantum Materials Database"}, "values": {"refractive_index_at_long_wavelengths": 3.63, "electronic_permittivity": 13.2, "refractive_index_at_589_nm": 3.69, "refractive_index_at_589_nm_by_polarisation": {"along a": 2.84, "along b": 3.67, "along c": 4.41}, "birefringence_at_long_wavelengths": 1.558, "birefringence_at_589_nm": 1.569, "abbe_number": null, "onset_of_direct_absorption_at_1_per_μm_eV": 0.43, "onset_above_band_gap_eV": 0.05, "onset_of_direct_absorption_at_10_per_μm_eV": 2.04, "direct_absorption_at_589_nm_per_μm": 13, "efficiency_of_an_ideal_solar_cell_0.5_μm_thick_by_direct_absorption_percent": 8.7}, "ground_state": {"method": "r²SCAN", "program": "dft", "energy_above_hull_meV_per_atom": 299, "magnetic_order": "antiferromagnetic"}, "notes_on_the_results": {"notes": ["Every transition is moved up by 0.26 eV, which makes the least direct gap 0.43 eV, as in HSE06. The band gap in HSE06 is 0.38 eV, and without phonons nothing is absorbed between the two.", "The transition across r²SCAN's least direct gap is weak: its Kane energy 2|p|²/m is 0.65 eV, as a mean over polarisations (2.0 along a, 0.00 along b and 0.00 along c). The first transition at that point whose mean Kane energy is 1 eV or more lies 1.82 eV higher.", "Some polarisation reaches 1 per μm at 0.43 eV, and at 1.32 eV all of them do, a spread of 0.88 eV. By axis, it is first reached at 0.43 eV along a, 1.32 eV along b and 1.24 eV along c.", "Up to 7 eV, the mean ε₂, smoothed by 0.1 eV, has peaks of 8.0 at 0.6 eV, 7.3 at 2.3 eV, 8.1 at 2.9 eV and 8.1 at 4.7 eV.", "Light of 589 nm lies above the direct gap, so the index there is the real part of a complex one, which we haven't tested and which can change fast with the wavelength. The mean index doesn't rise from 656 nm to 486, where it is 3.38 and 3.19, so it has no Abbe number.", "Sunlight (AM1.5G) offers 67.1 mA/cm² above the band gap of 0.38 eV, of which a film 500 nm thick on a mirror, with no reflection at its front, absorbs 66.5 by direct transitions. With only the radiative loss of a perfect absorber with that gap, a film's efficiency would be 8.7%. That is as uncertain as the absorption near the edge.", "The shift exceeds the gap that it corrects, so the strength of the absorption near the edge is uncertain. Where that absorption is strong, the index is uncertain too, even at long wavelengths. In a magnet one shift for all transitions is crude, and those within an ion's own shell, which colour many such crystals, are missing.", "The remaining notes are on the crystal's structure and ground state.", "The crystal lies 299 meV per atom above another structure of this formula, one from OQMD in space group P4/nmm.", "Without a U, the gap in r²SCAN of a compound with moments on an open d shell can be several times too narrow."]}, "run_times": {"this_property": ["HSE06 single point with band energies, 3 runs (16 atoms, 36 k-points, spin-polarised): from 59 s (bands at 1 k-point) to 78 s (bands at 5 k-points) on 16 vCPUs (Intel Xeon), summing to 3.4 min.", "PBEsol+U single point, 2 runs (16 atoms, 3×3×3 k-mesh, spin-polarised): 14 to 20 s each on 4 vCPUs (Intel Xeon).", "PBEsol+U search for the lowest filling of the orbitals (16 atoms, 3×3×3 k-mesh, spin-polarised, light settings): 22 s on 4 vCPUs (Intel Xeon).", "r²SCAN single point with independent-particle optics (16 atoms, 150 k-points, 75-point k-mesh for the optics, 198 bands, k·p interpolation between the k-points, spin-polarised): 1.9 min on 16 vCPUs (Intel Xeon).", "r²SCAN single point with independent-particle optics (16 atoms, 150 k-points, 1 k-point for the optics, 60 empty bands, spin-polarised): 66 s on 16 vCPUs (Intel Xeon).", "Together these used 1.8 vCPU-hours."]}}